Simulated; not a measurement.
{"formula": "ZnIn2Te3Se", "space_group": "P1", "property": "Raman spectrum", "method": {"name": "harmonic modes at Γ, from force constants by displacements in r²SCAN+rVV10, and Born charges and Raman tensors by perturbation theory in r²SCAN, with Placzek's formula for a powder's areas at 532 nm and 300 K, off resonance", "program": "The DFT code, with our own scripts for the modes, their symmetries and their areas", "known_error": "In our tests on 40 insulators, half of 110 measured Raman lines were met within 1.4%, and nine in ten within 7%; the line of largest area was the one that is measured strongest in 8 of 10 crystals (whose spectra we took from memory), and no efficiency was set against a measured one."}, "notes": ["Strongest means of largest area. Widths aren't calculated, and a narrow line may stand taller.", "Only a few kinds of bond are examined in naming a mode's motion, so it may also stretch others.", "Stability away from Γ wasn't calculated.", "The values leave out spin–orbit coupling.", "The remaining notes are on the crystal's structure and ground state.", "The gap in r²SCAN+rVV10 is typically 20 to 30% too narrow, by our tests.", "With spin–orbit coupling a gap in r²SCAN+rVV10 is usually too narrow, so it needn't be nearer the real one than the gap without."], "caution": "Some of these results are doubtful; see the notes after them.", "values": {"lines_allowed_by_symmetry": 18, "strongest_line_cm-1": 109, "strongest_line_percent_of_area": 44, "strongest_line_efficiency_1e-9_per_cm_per_sr": 11000, "total_efficiency_1e-9_per_cm_per_sr": 25000, "lines": [{"frequency_cm-1": 54, "symmetry": "A", "area_percent_of_strongest": 4, "kinetic_energy_and_motion": "Te 47%, In 36%"}, {"frequency_cm-1": 55, "symmetry": "A", "area_percent_of_strongest": 5, "kinetic_energy_and_motion": "Te 45%, In 39%"}, {"frequency_cm-1": 64, "symmetry": "A", "area_percent_of_strongest": 7, "kinetic_energy_and_motion": "Te 43%, In 30%, Zn 22%"}, {"frequency_cm-1": 69, "symmetry": "A", "area_percent_of_strongest": 13, "kinetic_energy_and_motion": "Te 56%, In 24%, Zn 18%"}, {"frequency_cm-1": 73, "symmetry": "A", "area_percent_of_strongest": 10, "kinetic_energy_and_motion": "Te 38%, In 24%, Zn 19%"}, {"frequency_cm-1": 85, "symmetry": "A", "area_percent_of_strongest": 30, "kinetic_energy_and_motion": "Te 45%, In 40%"}, {"frequency_cm-1": 109, "symmetry": "A", "area_percent_of_strongest": 100, "kinetic_energy_and_motion": "Te 63%, Se 33%"}, {"frequency_cm-1": 137, "symmetry": "A", "area_percent_of_strongest": 29, "kinetic_energy_and_motion": "Te 79%"}, {"frequency_cm-1": 145, "symmetry": "A", "area_percent_of_strongest": 7, "kinetic_energy_and_motion": "Te 81%"}, {"frequency_cm-1": 160, "symmetry": "A", "area_percent_of_strongest": 5, "kinetic_energy_and_motion": "Te 54%, In 43%"}, {"frequency_cm-1": 161, "symmetry": "A", "area_percent_of_strongest": 3, "kinetic_energy_and_motion": "Zn 65%, Te 29%"}, {"frequency_cm-1": 165, "symmetry": "A", "area_percent_of_strongest": 2, "kinetic_energy_and_motion": "In 34%, Te 34%, Zn 26%"}, {"frequency_cm-1": 168, "symmetry": "A", "area_percent_of_strongest": 3, "kinetic_energy_and_motion": "Te 38%, Zn 32%, In 25%"}, {"frequency_cm-1": 170, "symmetry": "A", "area_percent_of_strongest": 3, "kinetic_energy_and_motion": "In 53%, Te 36%"}, {"frequency_cm-1": 175, "symmetry": "A", "area_percent_of_strongest": 1, "kinetic_energy_and_motion": "In 57%, Te 41%"}, {"frequency_cm-1": 188, "symmetry": "A", "area_percent_of_strongest": 2, "kinetic_energy_and_motion": "In 42%, Zn 27%, Se 23%"}, {"frequency_cm-1": 194, "symmetry": "A", "area_percent_of_strongest": "<1", "kinetic_energy_and_motion": "Se 61%, In 34%; stretches In–Se"}, {"frequency_cm-1": 197, "symmetry": "A", "area_percent_of_strongest": 2, "kinetic_energy_and_motion": "Se 49%, Zn 35%; stretches Zn–Se"}], "optical_modes_by_where_symmetry_allows_them": {"Raman and infrared": "18A"}, "mean_electronic_permittivity": 8.35}, "structure": {"cell": {"a": 6.047, "b": 6.06, "c": 7.409, "alpha": 65.96, "beta": 65.98, "gamma": 89.43}, "sites": [["Zn", "1a", 0, 0, 0], ["In", "1a", 0.2355, 0.7572, 0.4841], ["In", "1a", 0.4818, 0.5195, 0.9975], ["Te", "1a", 0.393, 0.3567, 0.7263], ["Te", "1a", 0.6425, 0.1416, 0.2621], ["Te", "1a", 0.8585, 0.9348, 0.7283], ["Se", "1a", 0.0877, 0.6283, 0.247]], "relaxed_in": "r²SCAN+rVV10", "starting_structure": "a calculated one from the Open Quantum Materials Database"}, "ground_state": {"method": "r²SCAN+rVV10", "program": "dft", "energy_above_hull_meV_per_atom": 9, "magnetic_order": "none"}, "notes_on_the_results": {"notes": ["In the vibration at 109 cm⁻¹, with the largest move of an atom taken as 0.1 Å, the first-order changes of length include +0.02 Å for Zn–Se (2.47 Å long), +0.02 to +0.03 Å for In–Se (2.63 Å long), +0.03 to +0.04 Å for Zn–Te (2.65 to 2.66 Å long) and +0.02 to +0.04 Å for In–Te (2.79 to 2.81 Å long).", "For the three strongest lines, the sites with at least 15% of the kinetic energy are: Se (33%), Te2 (25%), Te1 (19%) and Te3 (19%) in the A line at 109 cm⁻¹; In1 (37%), Te3 (21%) and Te1 (20%) in the A line at 85 cm⁻¹; Te2 (31%), Te1 (25%) and Te3 (23%) in the A line at 137 cm⁻¹. An element's sites are numbered in the structure's order.", "With a least direct gap of only 1.27 eV in r²SCAN+rVV10, the Raman strengths are rough, and in our test a gap of 1.2 eV gave ZnO the wrong strongest line. They grow fast as a gap narrows, so any error in the gap shows in them, and a laser of 2.33 eV that is near the real gap, or above it, gives other strengths, by resonance.", "Polar modes are given at their transverse frequencies, with only the Raman area that is scattered within about 15 cm⁻¹ of those. Their longitudinal and oblique waves scatter at other frequencies, up to 213 cm⁻¹, and are left out of the lines, the total and the shares."]}, "run_times": {"this_property": ["r²SCAN+rVV10 finite-difference Γ-point phonons with their ground state (7 atoms, 120 k-points): 3.6 min on 16 vCPUs (Intel Xeon).", "r²SCAN DFPT permittivity and Born charges with their ground state (7 atoms, 120 k-points, 448-point k-mesh for the density and further k-points of its own for the field's response): 2.9 min on 16 vCPUs (AMD EPYC).", "r²SCAN DFPT Raman tensors and χ⁽²⁾ with their ground state (7 atoms, 48 k-points, 567-point k-mesh for the density and further k-points of its own for the field's response): 16 min on 16 vCPUs (AMD EPYC).", "Together these used 5.9 vCPU-hours."]}}